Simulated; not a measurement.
{"formula": "Ni6GaB2", "space_group": "Immm", "property": "orbital make-up of the electronic states", "method": {"name": "r²SCAN, with Löwdin's projections of the states", "program": "our DFT code", "known_error": "In our tests on 61 crystals, our DFT code and VASP agreed within 0.05 eV on a centre and 1 point on a share nine times in ten, but another choice of orbitals often changes a share by 10 to 60% of itself, and typically moves a centre by 0.1 eV, or by 0.3 for an early metal's d and 0.7 for a metal's p."}, "notes": ["Our DFT code projects the states on free atoms' orbitals, made orthogonal by Löwdin's method, and our own script averages over energy, so counts and shares are approximate.", "A shell's centre is the mean energy of the middle 80% of its filled states, over all its element's atoms, and its marks are the means around their 10% and 90% points. Its count includes its share of the bonds, so a formally empty shell has one too.", "Energies are from the Fermi level, and states are counted down to −12 eV, or −17 for Ga 4s, Ga 4p and B 2p. A shell may have gaps between its marks, so its centre is a mean and needn't be a level. Weight in a distant band can pull a mark far out, and the centre too.", "Densities of states are of both spins, and are converged to about 5%, except beside narrow peaks and in dips. Those at the Fermi level are averaged over about 0.1 eV, so beside a steep edge they take in its tail.", "The rest of the states lies in shells that aren't named, such as most elements' outer s, or in no orbital, as between the atoms. Most metals' empty p shells aren't projected on, so their neighbours' counts and shares take in part of that weight."], "structure": {"cell": {"a": 6.666, "b": 6.89, "c": 7.533}, "sites": [["Ni", "8l", 0, 0.2109, 0.2409], ["Ni", "8m", 0.3064, 0, 0.3238], ["Ni", "8n", 0.2953, 0.1898, 0], ["Ga", "2a", 0, 0, 0], ["Ga", "2c", 0.5, 0.5, 0], ["B", "4g", 0, 0.3528, 0], ["B", "4j", 0.5, 0, 0.1203]], "relaxed_in": "r²SCAN", "starting_structure": "a calculated one from the Alexandria database"}, "values": {"filled_shells": {"Ni 3d": {"electrons_per_atom": 8.8, "centre_eV": -2.24, "lower_mark_eV": -4.4, "upper_mark_eV": -0.7}, "Ga 4s": {"electrons_per_atom": 1.2, "centre_eV": -8.06, "lower_mark_eV": -10.4, "upper_mark_eV": -3.9}, "Ga 4p": {"electrons_per_atom": 2.6, "centre_eV": -4.57, "lower_mark_eV": -8.3, "upper_mark_eV": -2.0}, "B 2p": {"electrons_per_atom": 2.7, "centre_eV": -5.43, "lower_mark_eV": -9.0, "upper_mark_eV": -2.5}}, "states_at_the_fermi_level_per_eV_per_atom": 0.41, "mean_states_per_eV_per_atom_in_ranges_from_the_fermi_level": {"−1.5 to 0 eV": 1.33, "−0.3 to 0 eV": 0.49, "0 to 0.3 eV": 0.5, "0 to 1.5 eV": 0.39}, "shares_at_the_fermi_level_percent": {"Ni 3d": 75, "B 2p": 11, "Ga 4p": 5, "Ga 4s": 1, "the rest": 8}, "states_at_the_fermi_level_per_eV_per_atom_of_its_element": {"Ni 3d": 0.45, "Ga 4s": 0.036, "Ga 4p": 0.19, "B 2p": 0.2}}, "ground_state": {"method": "r²SCAN", "program": "our DFT code", "energy_above_hull_meV_per_atom": 51, "magnetic_order": "none"}, "notes_on_the_results": {"notes": ["Within 1.5 eV of the Fermi level the density of states, per eV and atom and averaged over about 0.1 eV, is highest (2.14) at the lower end of that range. Within 1.5 eV of the Fermi level it is lowest (0.27) at the upper end of that range."]}, "run_times": {"this_property": ["Our DFT code, r²SCAN single point with density of states (18 atoms, 8×8×8 k-mesh, 14×14×14 k-mesh for the density of states): 48 s on 16 vCPUs (AMD EPYC)."]}}